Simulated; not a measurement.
{"formula": "Na2CrF8", "space_group": "C2/m", "property": "relaxed structure and formation energy", "method": {"name": "r²SCAN", "program": "dft", "known_error": "On oxides and halides in our tests, it missed measured formation enthalpies by 0.07 eV per atom and volumes by 1% on average. Its competing phases and elements may have used any of our builds. Put on one zero, their energies agreed within 0.13 meV per atom in nine of ten, but about one magnetic run in fifty ended in another state."}, "notes": ["A learned potential took the relaxation's first steps, and DFT finished it. No distortion of lower symmetry was looked for, except any that an order of spins or orbitals brings, so the crystal may be unstable against one.", "The hull is built from a list of measured and predicted phases of these elements, in the same method. Most of those were relaxed by a learned potential and then loosely by DFT, which in a few left the potential's cell as it was.", "In our tests the cohesive energies of 22 transition metals missed by 0.4 eV per atom on average, and a compound carries its elements' errors in proportion.", "A label such as F1 counts that element's sites, in the structure's order.", "The formation energy is relative to bcc Na, antiferromagnetic bcc Cr and F₂ molecules.", "Our list of phases has no other structure of this formula, so none was compared.", "r²SCAN can choose the wrong magnetic order, or give one to a crystal that really has none."], "caution": "Some of these results are doubtful; see the notes after them.", "values": {"formation_energy_eV_per_atom": -2.433, "energy_above_hull_meV_per_atom": 25, "cohesive_energy_eV_per_atom": 3.58, "band_gap_eV": 0.64, "gap_is_direct": true, "least_direct_gap_eV": 0.64, "density_g_per_cm3": 2.89, "volume_Å3_per_atom": 13.06, "magnetic_order": "ferrimagnetic", "kind_of_order_is_decided_in_this_method": false, "net_moment_μB_per_formula_unit": 0.0, "dimensions_of_bonding": 3, "is_polar": false, "nearest_neighbours_Å": {"Cr–F": 1.73, "F–F": 1.99, "Na–F": 2.27}, "neighbours": {"Na": "8 F at 2.27 to 2.61 Å", "Cr": "6 F (2 at 1.73 and 4 at 1.78 Å) [CrF₆ octahedron]", "F1": "1 Cr at 1.73 Å and 1 Na at 2.37 Å", "F2": "1 F at 1.99 Å and 3 Na (2 at 2.27 and 1 at 2.61 Å)", "F3": "1 Cr at 1.78 Å and 2 Na at 2.34 and 2.49 Å"}, "shortest_distances_of_other_pairs_Å": {"Na–Cr": 3.43, "Na–Na": 3.43}, "lowest_mixture_of_other_formulas": [{"formula": "NaCrF6", "space_group": "Pnma", "share_of_atoms": 0.727, "formation_energy_eV_per_atom": -2.636, "structure_is_from": "the Materials Project"}, {"formula": "NaF", "space_group": "Fm-3m", "share_of_atoms": 0.182, "formation_energy_eV_per_atom": -2.951, "structure_is_from": "the Materials Project"}, {"formula": "F2", "space_group": "C2/c", "share_of_atoms": 0.091, "formation_energy_eV_per_atom": -0.048, "structure_is_from": "the Materials Project"}], "energy_above_that_mixture_meV_per_atom": 25}, "structure": {"cell": {"a": 9.566, "b": 7.096, "c": 4.623, "beta": 113.71}, "sites": [["Na", "4i", 0.3327, 0, 0.667], ["Cr", "2a", 0, 0, 0], ["F", "4i", 0.116, 0, 0.793], ["F", "4i", 0.4211, 0, 0.2792], ["F", "8j", 0.12, 0.1759, 0.2561]], "relaxed_in": "r²SCAN", "before_relaxation": {"source": "a calculated one from the Alexandria database", "space_group": "C2/m", "cell": {"a": 9.76, "b": 7.274, "c": 4.754, "beta": 113.48}, "sites": [["Na", "4i", 0.3334, 0, 0.6646], ["Cr", "2a", 0, 0, 0], ["F", "4i", 0.117, 0, 0.7955], ["F", "4i", 0.4223, 0, 0.2818], ["F", "8j", 0.1191, 0.1748, 0.2532]]}}, "notes_on_the_results": {"notes": ["Through its 8 F, Na shares edges with 4 Na and 1 Cr, and corners with 2 Na and 3 Cr. Through its 6 F, Cr shares edges with 2 Na, and corners with 6 Na.", "The relaxed crystal is itself among the listed phases, one from Alexandria.", "The magnetic order is undecided, since the lowest states are too close to rank with confidence.", "The band gap is direct, at the zone-boundary point k = (0.5, 0.5, −0.5). Both edges of the gap belong to the spin of the positive moments. Here k is in the reciprocal axes of the conventional cell.", "Without a U, the gap in r²SCAN of a compound with moments on an open d shell can be several times too narrow."]}, "run_times": {"relaxation_and_ground_state": ["The learned potential PET-OMat, first guess at the structure, which DFT may not use (11 atoms): 12 s on 4 vCPUs (AMD EPYC).", "r²SCAN single point, 7 runs (11 atoms): from 13 s (147 k-points, light settings) to 27 s (160 k-points, spin-polarised, light settings) on 4 vCPUs (Intel Xeon), summing to 2.7 min.", "r²SCAN single point, 9 runs (spin-polarised): from 14 s (22 atoms, 72 k-points, light settings) to 26 s (22 atoms, 144 k-points) on 16 vCPUs, summing to 2.9 min.", "r²SCAN relaxation (11 atoms, 126 k-points, spin-polarised, 7 steps): 19 s on 16 vCPUs (Intel Xeon).", "r²SCAN single point, 46 runs (spin-polarised): from 10 s (11 atoms, 36 k-points, light settings) to 2.6 min (22 atoms, 80 k-points, light settings) on 4 vCPUs (Intel Xeon), summing to 45 min.", "r²SCAN relaxation (11 atoms, 147 k-points, spin-polarised, 3 steps): 87 s on 4 vCPUs (Intel Xeon).", "r²SCAN single point with band energies, 2 runs (11 atoms, 288 k-points, spin-polarised): 85 s (bands at 56 k-points) and 86 s (bands at 261 k-points) on 4 vCPUs (Intel Xeon).", "Together these used 4.3 vCPU-hours."]}}